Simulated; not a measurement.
{"formula": "Ba3Bi2(PO4)4", "space_group": "C2/c", "property": "infrared spectrum", "method": {"name": "r²SCAN, from the harmonic vibrations at Γ and the Born charges", "program": "dft", "known_error": "In our tests of r²SCAN on 200 measured infrared and Raman lines of 41 crystals, half of the frequencies were within 1.6% and nine in ten within 7%, soft ones worst, but no intensity was compared with a measurement."}, "notes": ["By symmetry, the optical modes are 37Ag + 38Bg, seen in Raman spectra alone; and 36Au + 36Bu, seen in infrared spectra alone.", "Only a few kinds of bond are examined in naming a mode's motion, so it may also stretch others.", "The lines are at their harmonic, transverse frequencies. Stability away from Γ wasn't calculated. Intensities are areas, averaged over directions and for a mole of the formula as it's written. A relative one has the largest as 100, and is null where symmetry forbids the line. Brackets give the direction of the field that is absorbed. Only the main shares of the kinetic energy are given.", "The values leave out spin–orbit coupling.", "The remaining notes are on the crystal's structure and ground state.", "With spin–orbit coupling a gap in r²SCAN is usually too narrow, so it needn't be nearer the real one than the gap without."], "caution": "The crystal's structure or ground state is in some doubt; see the notes after the results.", "values": {"infrared_active_lines": 72, "strongest_line_cm-1": 879, "its_intensity_km_per_mol": 2210, "total_intensity_km_per_mol": 17256, "highest_polar_longitudinal_frequency_cm-1": 1183, "lines": [{"frequency_cm-1": 38, "symmetry": "Ag", "relative_intensity": null, "raman_active": true, "kinetic_energy": "Bi 77%"}, {"frequency_cm-1": 44, "symmetry": "Bg", "relative_intensity": null, "raman_active": true, "kinetic_energy": "Bi 59%, O 18%"}, {"frequency_cm-1": 46, "symmetry": "Bu (⊥ b)", "relative_intensity": 6, "raman_active": false, "kinetic_energy": "Bi 58%, O 21%, Ba 20%"}, {"frequency_cm-1": 57, "symmetry": "Au (∥ b)", "relative_intensity": 0, "raman_active": false, "kinetic_energy": "Bi 43%, Ba 38%, O 16%"}, {"frequency_cm-1": 60, "symmetry": "Ag", "relative_intensity": null, "raman_active": true, "kinetic_energy": "Ba 83%"}, {"frequency_cm-1": 64, "symmetry": "Au (∥ b)", "relative_intensity": 1, "raman_active": false, "kinetic_energy": "Ba 46%, Bi 29%, O 19%"}, {"frequency_cm-1": 65, "symmetry": "Ag", "relative_intensity": null, "raman_active": true, "kinetic_energy": "Bi 66%, O 16%"}, {"frequency_cm-1": 65, "symmetry": "Bu (⊥ b)", "relative_intensity": 0, "raman_active": false, "kinetic_energy": "Bi 51%, Ba 42%"}, {"frequency_cm-1": 66, "symmetry": "Bg", "relative_intensity": null, "raman_active": true, "kinetic_energy": "Ba 42%, Bi 36%, O 16%"}, {"frequency_cm-1": 69, "symmetry": "Bg", "relative_intensity": null, "raman_active": true, "kinetic_energy": "Ba 54%, Bi 29%"}, {"frequency_cm-1": 70, "symmetry": "Bu (⊥ b)", "relative_intensity": 0, "raman_active": false, "kinetic_energy": "Ba 52%, O 23%, Bi 20%"}, {"frequency_cm-1": 77, "symmetry": "Bu (⊥ b)", "relative_intensity": 0, "raman_active": false, "kinetic_energy": "Ba 66%, Bi 24%"}, {"frequency_cm-1": 77, "symmetry": "Ag", "relative_intensity": null, "raman_active": true, "kinetic_energy": "Bi 34%, Ba 34%, O 25%"}, {"frequency_cm-1": 77, "symmetry": "Bg", "relative_intensity": null, "raman_active": true, "kinetic_energy": "Ba 56%, Bi 28%"}, {"frequency_cm-1": 82, "symmetry": "Ag", "relative_intensity": null, "raman_active": true, "kinetic_energy": "Ba 68%, O 24%"}, {"frequency_cm-1": 85, "symmetry": "Bg", "relative_intensity": null, "raman_active": true, "kinetic_energy": "Ba 48%, Bi 33%, O 17%"}, {"frequency_cm-1": 86, "symmetry": "Au (∥ b)", "relative_intensity": 0, "raman_active": false, "kinetic_energy": "Ba 38%, O 31%, Bi 22%"}, {"frequency_cm-1": 88, "symmetry": "Ag", "relative_intensity": null, "raman_active": true, "kinetic_energy": "Bi 50%, Ba 36%"}, {"frequency_cm-1": 92, "symmetry": "Au (∥ b)", "relative_intensity": 0, "raman_active": false, "kinetic_energy": "O 52%, Ba 22%"}, {"frequency_cm-1": 95, "symmetry": "Bu (⊥ b)", "relative_intensity": 11, "raman_active": false, "kinetic_energy": "Ba 68%, O 19%"}, {"frequency_cm-1": 97, "symmetry": "Au (∥ b)", "relative_intensity": 0, "raman_active": false, "kinetic_energy": "Ba 71%, Bi 20%"}, {"frequency_cm-1": 99, "symmetry": "Bg", "relative_intensity": null, "raman_active": true, "kinetic_energy": "O 60%, Ba 20%, P 19%", "motion": "shifts PO₄ groups"}, {"frequency_cm-1": 101, "symmetry": "Ag", "relative_intensity": null, "raman_active": true, "kinetic_energy": "Ba 46%, O 40%"}, {"frequency_cm-1": 102, "symmetry": "Bu (⊥ b)", "relative_intensity": 8, "raman_active": false, "kinetic_energy": "O 61%"}, {"frequency_cm-1": 103, "symmetry": "Au (∥ b)", "relative_intensity": 0, "raman_active": false, "kinetic_energy": "Ba 41%, Bi 27%, O 26%"}, {"frequency_cm-1": 108, "symmetry": "Ag", "relative_intensity": null, "raman_active": true, "kinetic_energy": "Ba 62%, O 23%"}, {"frequency_cm-1": 108, "symmetry": "Bg", "relative_intensity": null, "raman_active": true, "kinetic_energy": "Ba 69%, O 23%"}, {"frequency_cm-1": 111, "symmetry": "Bu (⊥ b)", "relative_intensity": 13, "raman_active": false, "kinetic_energy": "O 57%, Ba 33%"}, {"frequency_cm-1": 111, "symmetry": "Bg", "relative_intensity": null, "raman_active": true, "kinetic_energy": "Ba 47%, Bi 24%, O 23%"}, {"frequency_cm-1": 117, "symmetry": "Au (∥ b)", "relative_intensity": 3, "raman_active": false, "kinetic_energy": "O 48%, Ba 32%"}, {"frequency_cm-1": 118, "symmetry": "Bu (⊥ b)", "relative_intensity": 4, "raman_active": false, "kinetic_energy": "O 61%, Bi 18%"}, {"frequency_cm-1": 122, "symmetry": "Ag", "relative_intensity": null, "raman_active": true, "kinetic_energy": "O 77%, P 18%", "motion": "shifts PO₄ groups"}, {"frequency_cm-1": 126, "symmetry": "Ag", "relative_intensity": null, "raman_active": true, "kinetic_energy": "O 53%, Ba 20%"}, {"frequency_cm-1": 128, "symmetry": "Bg", "relative_intensity": null, "raman_active": true, "kinetic_energy": "Ba 53%, O 28%"}, {"frequency_cm-1": 129, "symmetry": "Bu (⊥ b)", "relative_intensity": 22, "raman_active": false, "kinetic_energy": "Ba 48%, O 38%"}, {"frequency_cm-1": 132, "symmetry": "Bg", "relative_intensity": null, "raman_active": true, "kinetic_energy": "O 69%"}, {"frequency_cm-1": 133, "symmetry": "Au (∥ b)", "relative_intensity": 1, "raman_active": false, "kinetic_energy": "Ba 41%, O 29%, Bi 28%"}, {"frequency_cm-1": 136, "symmetry": "Au (∥ b)", "relative_intensity": 2, "raman_active": false, "kinetic_energy": "O 67%, P 18%", "motion": "shifts PO₄ groups"}, {"frequency_cm-1": 141, "symmetry": "Ag", "relative_intensity": null, "raman_active": true, "kinetic_energy": "O 82%"}, {"frequency_cm-1": 145, "symmetry": "Bg", "relative_intensity": null, "raman_active": true, "kinetic_energy": "O 50%, Ba 24%"}, {"frequency_cm-1": 148, "symmetry": "Bu (⊥ b)", "relative_intensity": 2, "raman_active": false, "kinetic_energy": "O 76%, P 16%"}, {"frequency_cm-1": 150, "symmetry": "Au (∥ b)", "relative_intensity": 0, "raman_active": false, "kinetic_energy": "O 81%", "motion": "turns PO₄ groups"}, {"frequency_cm-1": 150, "symmetry": "Bu (⊥ b)", "relative_intensity": 3, "raman_active": false, "kinetic_energy": "O 54%, Ba 38%"}, {"frequency_cm-1": 153, "symmetry": "Bg", "relative_intensity": null, "raman_active": true, "kinetic_energy": "O 65%, Ba 21%", "motion": "turns PO₄ groups"}, {"frequency_cm-1": 155, "symmetry": "Bg", "relative_intensity": null, "raman_active": true, "kinetic_energy": "O 62%, Ba 16%, P 16%"}, {"frequency_cm-1": 157, "symmetry": "Bu (⊥ b)", "relative_intensity": 5, "raman_active": false, "kinetic_energy": "O 62%"}, {"frequency_cm-1": 158, "symmetry": "Au (∥ b)", "relative_intensity": 20, "raman_active": false, "kinetic_energy": "O 70%"}, {"frequency_cm-1": 158, "symmetry": "Ag", "relative_intensity": null, "raman_active": true, "kinetic_energy": "O 66%, P 16%"}, {"frequency_cm-1": 162, "symmetry": "Ag", "relative_intensity": null, "raman_active": true, "kinetic_energy": "O 82%", "motion": "turns PO₄ groups"}, {"frequency_cm-1": 166, "symmetry": "Bg", "relative_intensity": null, "raman_active": true, "kinetic_energy": "O 85%", "motion": "turns PO₄ groups"}, {"frequency_cm-1": 170, "symmetry": "Au (∥ b)", "relative_intensity": 2, "raman_active": false, "kinetic_energy": "O 72%, P 15%"}, {"frequency_cm-1": 174, "symmetry": "Bg", "relative_intensity": null, "raman_active": true, "kinetic_energy": "O 78%"}, {"frequency_cm-1": 175, "symmetry": "Au (∥ b)", "relative_intensity": 0, "raman_active": false, "kinetic_energy": "O 84%"}, {"frequency_cm-1": 185, "symmetry": "Bu (⊥ b)", "relative_intensity": 17, "raman_active": false, "kinetic_energy": "O 77%"}, {"frequency_cm-1": 190, "symmetry": "Ag", "relative_intensity": null, "raman_active": true, "kinetic_energy": "O 88%", "motion": "turns PO₄ groups"}, {"frequency_cm-1": 191, "symmetry": "Bg", "relative_intensity": null, "raman_active": true, "kinetic_energy": "O 76%, P 18%"}, {"frequency_cm-1": 206, "symmetry": "Au (∥ b)", "relative_intensity": 5, "raman_active": false, "kinetic_energy": "O 76%, P 17%"}, {"frequency_cm-1": 207, "symmetry": "Ag", "relative_intensity": null, "raman_active": true, "kinetic_energy": "O 77%, P 21%", "motion": "shifts PO₄ groups"}, {"frequency_cm-1": 208, "symmetry": "Bu (⊥ b)", "relative_intensity": 0, "raman_active": false, "kinetic_energy": "O 80%, P 15%"}, {"frequency_cm-1": 210, "symmetry": "Bg", "relative_intensity": null, "raman_active": true, "kinetic_energy": "O 74%, Bi 19%", "motion": "turns PO₄ groups"}, {"frequency_cm-1": 210, "symmetry": "Au (∥ b)", "relative_intensity": 24, "raman_active": false, "kinetic_energy": "O 75%"}, {"frequency_cm-1": 223, "symmetry": "Bg", "relative_intensity": null, "raman_active": true, "kinetic_energy": "O 86%", "motion": "turns PO₄ groups"}, {"frequency_cm-1": 224, "symmetry": "Au (∥ b)", "relative_intensity": 0, "raman_active": false, "kinetic_energy": "O 83%", "motion": "turns PO₄ groups"}, {"frequency_cm-1": 225, "symmetry": "Ag", "relative_intensity": null, "raman_active": true, "kinetic_energy": "O 82%", "motion": "turns PO₄ groups"}, {"frequency_cm-1": 227, "symmetry": "Bu (⊥ b)", "relative_intensity": 3, "raman_active": false, "kinetic_energy": "O 82%", "motion": "turns PO₄ groups"}, {"frequency_cm-1": 257, "symmetry": "Bu (⊥ b)", "relative_intensity": 6, "raman_active": false, "kinetic_energy": "O 72%, P 20%"}, {"frequency_cm-1": 259, "symmetry": "Au (∥ b)", "relative_intensity": 2, "raman_active": false, "kinetic_energy": "O 76%, P 17%"}, {"frequency_cm-1": 261, "symmetry": "Ag", "relative_intensity": null, "raman_active": true, "kinetic_energy": "O 80%, P 17%"}, {"frequency_cm-1": 267, "symmetry": "Bg", "relative_intensity": null, "raman_active": true, "kinetic_energy": "O 77%"}, {"frequency_cm-1": 267, "symmetry": "Bu (⊥ b)", "relative_intensity": 3, "raman_active": false, "kinetic_energy": "O 88%", "motion": "turns PO₄ groups"}, {"frequency_cm-1": 273, "symmetry": "Ag", "relative_intensity": null, "raman_active": true, "kinetic_energy": "O 87%", "motion": "turns PO₄ groups"}, {"frequency_cm-1": 278, "symmetry": "Bg", "relative_intensity": null, "raman_active": true, "kinetic_energy": "O 73%, P 18%"}, {"frequency_cm-1": 281, "symmetry": "Au (∥ b)", "relative_intensity": 2, "raman_active": false, "kinetic_energy": "O 72%, P 18%"}, {"frequency_cm-1": 282, "symmetry": "Bu (⊥ b)", "relative_intensity": 2, "raman_active": false, "kinetic_energy": "O 81%, P 16%", "motion": "turns PO₄ groups"}, {"frequency_cm-1": 287, "symmetry": "Ag", "relative_intensity": null, "raman_active": true, "kinetic_energy": "O 70%, P 22%"}, {"frequency_cm-1": 382, "symmetry": "Au (∥ b)", "relative_intensity": 0, "raman_active": false, "kinetic_energy": "O 97%", "motion": "bends PO₄ groups"}, {"frequency_cm-1": 383, "symmetry": "Bg", "relative_intensity": null, "raman_active": true, "kinetic_energy": "O 99%", "motion": "bends PO₄ groups"}, {"frequency_cm-1": 385, "symmetry": "Ag", "relative_intensity": null, "raman_active": true, "kinetic_energy": "O 99%", "motion": "bends PO₄ groups"}, {"frequency_cm-1": 386, "symmetry": "Bu (⊥ b)", "relative_intensity": 0, "raman_active": false, "kinetic_energy": "O 98%", "motion": "bends PO₄ groups"}, {"frequency_cm-1": 396, "symmetry": "Bg", "relative_intensity": null, "raman_active": true, "kinetic_energy": "O 98%", "motion": "bends PO₄ groups"}, {"frequency_cm-1": 401, "symmetry": "Ag", "relative_intensity": null, "raman_active": true, "kinetic_energy": "O 97%", "motion": "bends PO₄ groups"}, {"frequency_cm-1": 402, "symmetry": "Bu (⊥ b)", "relative_intensity": 0, "raman_active": false, "kinetic_energy": "O 97%", "motion": "bends PO₄ groups"}, {"frequency_cm-1": 408, "symmetry": "Au (∥ b)", "relative_intensity": 0, "raman_active": false, "kinetic_energy": "O 99%", "motion": "bends PO₄ groups"}, {"frequency_cm-1": 423, "symmetry": "Bu (⊥ b)", "relative_intensity": 2, "raman_active": false, "kinetic_energy": "O 98%", "motion": "bends PO₄ groups"}, {"frequency_cm-1": 428, "symmetry": "Ag", "relative_intensity": null, "raman_active": true, "kinetic_energy": "O 95%", "motion": "bends PO₄ groups"}, {"frequency_cm-1": 434, "symmetry": "Au (∥ b)", "relative_intensity": 0, "raman_active": false, "kinetic_energy": "O 99%", "motion": "bends PO₄ groups"}, {"frequency_cm-1": 439, "symmetry": "Bg", "relative_intensity": null, "raman_active": true, "kinetic_energy": "O 99%", "motion": "bends PO₄ groups"}, {"frequency_cm-1": 471, "symmetry": "Ag", "relative_intensity": null, "raman_active": true, "kinetic_energy": "O 99%", "motion": "bends PO₄ groups"}, {"frequency_cm-1": 475, "symmetry": "Bu (⊥ b)", "relative_intensity": 9, "raman_active": false, "kinetic_energy": "O 99%", "motion": "bends PO₄ groups"}, {"frequency_cm-1": 494, "symmetry": "Bg", "relative_intensity": null, "raman_active": true, "kinetic_energy": "O 95%", "motion": "bends PO₄ groups"}, {"frequency_cm-1": 506, "symmetry": "Au (∥ b)", "relative_intensity": 2, "raman_active": false, "kinetic_energy": "O 96%", "motion": "bends PO₄ groups"}, {"frequency_cm-1": 528, "symmetry": "Bu (⊥ b)", "relative_intensity": 20, "raman_active": false, "kinetic_energy": "O 73%, P 27%", "motion": "bends PO₄ groups"}, {"frequency_cm-1": 528, "symmetry": "Ag", "relative_intensity": null, "raman_active": true, "kinetic_energy": "O 73%, P 27%", "motion": "bends PO₄ groups"}, {"frequency_cm-1": 533, "symmetry": "Au (∥ b)", "relative_intensity": 0, "raman_active": false, "kinetic_energy": "O 73%, P 27%", "motion": "bends PO₄ groups"}, {"frequency_cm-1": 533, "symmetry": "Bg", "relative_intensity": null, "raman_active": true, "kinetic_energy": "O 74%, P 25%", "motion": "bends PO₄ groups"}, {"frequency_cm-1": 536, "symmetry": "Bg", "relative_intensity": null, "raman_active": true, "kinetic_energy": "O 75%, P 25%", "motion": "bends PO₄ groups"}, {"frequency_cm-1": 536, "symmetry": "Au (∥ b)", "relative_intensity": 10, "raman_active": false, "kinetic_energy": "O 76%, P 23%", "motion": "bends PO₄ groups"}, {"frequency_cm-1": 539, "symmetry": "Bu (⊥ b)", "relative_intensity": 14, "raman_active": false, "kinetic_energy": "O 76%, P 24%", "motion": "bends PO₄ groups"}, {"frequency_cm-1": 545, "symmetry": "Ag", "relative_intensity": null, "raman_active": true, "kinetic_energy": "O 76%, P 24%", "motion": "bends PO₄ groups"}, {"frequency_cm-1": 552, "symmetry": "Bu (⊥ b)", "relative_intensity": 3, "raman_active": false, "kinetic_energy": "O 75%, P 25%", "motion": "bends PO₄ groups"}, {"frequency_cm-1": 554, "symmetry": "Ag", "relative_intensity": null, "raman_active": true, "kinetic_energy": "O 76%, P 24%", "motion": "bends PO₄ groups"}, {"frequency_cm-1": 554, "symmetry": "Bg", "relative_intensity": null, "raman_active": true, "kinetic_energy": "O 78%, P 21%", "motion": "bends PO₄ groups"}, {"frequency_cm-1": 557, "symmetry": "Ag", "relative_intensity": null, "raman_active": true, "kinetic_energy": "O 77%, P 23%", "motion": "bends PO₄ groups"}, {"frequency_cm-1": 559, "symmetry": "Bu (⊥ b)", "relative_intensity": 1, "raman_active": false, "kinetic_energy": "O 75%, P 24%", "motion": "bends PO₄ groups"}, {"frequency_cm-1": 559, "symmetry": "Au (∥ b)", "relative_intensity": 5, "raman_active": false, "kinetic_energy": "O 77%, P 23%", "motion": "bends PO₄ groups"}, {"frequency_cm-1": 568, "symmetry": "Bg", "relative_intensity": null, "raman_active": true, "kinetic_energy": "O 75%, P 25%", "motion": "bends PO₄ groups"}, {"frequency_cm-1": 572, "symmetry": "Au (∥ b)", "relative_intensity": 2, "raman_active": false, "kinetic_energy": "O 79%, P 21%", "motion": "bends PO₄ groups"}, {"frequency_cm-1": 584, "symmetry": "Ag", "relative_intensity": null, "raman_active": true, "kinetic_energy": "O 78%, P 22%", "motion": "bends PO₄ groups"}, {"frequency_cm-1": 587, "symmetry": "Bu (⊥ b)", "relative_intensity": 5, "raman_active": false, "kinetic_energy": "O 78%, P 22%", "motion": "bends PO₄ groups"}, {"frequency_cm-1": 593, "symmetry": "Bg", "relative_intensity": null, "raman_active": true, "kinetic_energy": "O 72%, P 28%", "motion": "bends PO₄ groups"}, {"frequency_cm-1": 598, "symmetry": "Au (∥ b)", "relative_intensity": 3, "raman_active": false, "kinetic_energy": "O 77%, P 23%", "motion": "bends PO₄ groups"}, {"frequency_cm-1": 600, "symmetry": "Au (∥ b)", "relative_intensity": 19, "raman_active": false, "kinetic_energy": "O 80%, P 20%", "motion": "bends PO₄ groups"}, {"frequency_cm-1": 609, "symmetry": "Bu (⊥ b)", "relative_intensity": 20, "raman_active": false, "kinetic_energy": "O 86%", "motion": "bends PO₄ groups"}, {"frequency_cm-1": 613, "symmetry": "Bg", "relative_intensity": null, "raman_active": true, "kinetic_energy": "O 86%", "motion": "bends PO₄ groups"}, {"frequency_cm-1": 629, "symmetry": "Ag", "relative_intensity": null, "raman_active": true, "kinetic_energy": "O 89%", "motion": "bends PO₄ groups"}, {"frequency_cm-1": 879, "symmetry": "Bu (⊥ b)", "relative_intensity": 100, "raman_active": false, "kinetic_energy": "O 58%, P 41%", "motion": "stretches P–O antisymmetrically"}, {"frequency_cm-1": 880, "symmetry": "Ag", "relative_intensity": null, "raman_active": true, "kinetic_energy": "O 60%, P 40%", "motion": "stretches P–O antisymmetrically"}, {"frequency_cm-1": 892, "symmetry": "Au (∥ b)", "relative_intensity": 6, "raman_active": false, "kinetic_energy": "O 74%, P 26%", "motion": "stretches P–O"}, {"frequency_cm-1": 897, "symmetry": "Bg", "relative_intensity": null, "raman_active": true, "kinetic_energy": "O 75%, P 25%", "motion": "stretches P–O"}, {"frequency_cm-1": 903, "symmetry": "Bu (⊥ b)", "relative_intensity": 24, "raman_active": false, "kinetic_energy": "O 69%, P 30%", "motion": "stretches P–O"}, {"frequency_cm-1": 905, "symmetry": "Bg", "relative_intensity": null, "raman_active": true, "kinetic_energy": "O 85%, P 15%", "motion": "stretches P–O"}, {"frequency_cm-1": 906, "symmetry": "Ag", "relative_intensity": null, "raman_active": true, "kinetic_energy": "O 69%, P 30%", "motion": "stretches P–O"}, {"frequency_cm-1": 907, "symmetry": "Au (∥ b)", "relative_intensity": 13, "raman_active": false, "kinetic_energy": "O 91%", "motion": "stretches P–O"}, {"frequency_cm-1": 913, "symmetry": "Bg", "relative_intensity": null, "raman_active": true, "kinetic_energy": "O 79%, P 21%", "motion": "stretches P–O"}, {"frequency_cm-1": 913, "symmetry": "Au (∥ b)", "relative_intensity": 36, "raman_active": false, "kinetic_energy": "O 77%, P 23%", "motion": "stretches P–O"}, {"frequency_cm-1": 916, "symmetry": "Bu (⊥ b)", "relative_intensity": 7, "raman_active": false, "kinetic_energy": "O 90%", "motion": "stretches P–O"}, {"frequency_cm-1": 918, "symmetry": "Ag", "relative_intensity": null, "raman_active": true, "kinetic_energy": "O 90%", "motion": "stretches P–O"}, {"frequency_cm-1": 931, "symmetry": "Bu (⊥ b)", "relative_intensity": 27, "raman_active": false, "kinetic_energy": "O 84%, P 16%", "motion": "stretches P–O"}, {"frequency_cm-1": 933, "symmetry": "Ag", "relative_intensity": null, "raman_active": true, "kinetic_energy": "O 84%, P 16%", "motion": "stretches P–O"}, {"frequency_cm-1": 966, "symmetry": "Bg", "relative_intensity": null, "raman_active": true, "kinetic_energy": "O 68%, P 32%", "motion": "stretches P–O antisymmetrically"}, {"frequency_cm-1": 977, "symmetry": "Au (∥ b)", "relative_intensity": 17, "raman_active": false, "kinetic_energy": "O 64%, P 35%", "motion": "stretches P–O antisymmetrically"}, {"frequency_cm-1": 994, "symmetry": "Bu (⊥ b)", "relative_intensity": 35, "raman_active": false, "kinetic_energy": "O 60%, P 40%", "motion": "stretches P–O antisymmetrically"}, {"frequency_cm-1": 1004, "symmetry": "Ag", "relative_intensity": null, "raman_active": true, "kinetic_energy": "O 62%, P 38%", "motion": "stretches P–O antisymmetrically"}, {"frequency_cm-1": 1007, "symmetry": "Au (∥ b)", "relative_intensity": 20, "raman_active": false, "kinetic_energy": "O 61%, P 39%", "motion": "stretches P–O antisymmetrically"}, {"frequency_cm-1": 1007, "symmetry": "Bg", "relative_intensity": null, "raman_active": true, "kinetic_energy": "O 59%, P 41%", "motion": "stretches P–O antisymmetrically"}, {"frequency_cm-1": 1036, "symmetry": "Bu (⊥ b)", "relative_intensity": 26, "raman_active": false, "kinetic_energy": "O 64%, P 36%", "motion": "stretches P–O antisymmetrically"}, {"frequency_cm-1": 1037, "symmetry": "Bg", "relative_intensity": null, "raman_active": true, "kinetic_energy": "O 65%, P 35%", "motion": "stretches P–O antisymmetrically"}, {"frequency_cm-1": 1046, "symmetry": "Au (∥ b)", "relative_intensity": 22, "raman_active": false, "kinetic_energy": "O 64%, P 36%", "motion": "stretches P–O antisymmetrically"}, {"frequency_cm-1": 1055, "symmetry": "Ag", "relative_intensity": null, "raman_active": true, "kinetic_energy": "O 63%, P 37%", "motion": "stretches P–O antisymmetrically"}, {"frequency_cm-1": 1097, "symmetry": "Bu (⊥ b)", "relative_intensity": 64, "raman_active": false, "kinetic_energy": "O 55%, P 45%", "motion": "stretches P–O antisymmetrically"}, {"frequency_cm-1": 1100, "symmetry": "Au (∥ b)", "relative_intensity": 17, "raman_active": false, "kinetic_energy": "O 55%, P 45%", "motion": "stretches P–O antisymmetrically"}, {"frequency_cm-1": 1116, "symmetry": "Bg", "relative_intensity": null, "raman_active": true, "kinetic_energy": "O 55%, P 45%", "motion": "stretches P–O antisymmetrically"}, {"frequency_cm-1": 1138, "symmetry": "Ag", "relative_intensity": null, "raman_active": true, "kinetic_energy": "O 56%, P 44%", "motion": "stretches P–O antisymmetrically"}, {"frequency_cm-1": 1142, "symmetry": "Au (∥ b)", "relative_intensity": 62, "raman_active": false, "kinetic_energy": "O 58%, P 42%", "motion": "stretches P–O antisymmetrically"}, {"frequency_cm-1": 1143, "symmetry": "Bg", "relative_intensity": null, "raman_active": true, "kinetic_energy": "O 57%, P 43%", "motion": "stretches P–O antisymmetrically"}, {"frequency_cm-1": 1162, "symmetry": "Bu (⊥ b)", "relative_intensity": 18, "raman_active": false, "kinetic_energy": "O 57%, P 43%", "motion": "stretches P–O antisymmetrically"}, {"frequency_cm-1": 1166, "symmetry": "Ag", "relative_intensity": null, "raman_active": true, "kinetic_energy": "O 56%, P 44%", "motion": "stretches P–O antisymmetrically"}]}, "structure": {"cell": {"a": 20.474, "b": 8.804, "c": 8.739, "beta": 109.99}, "sites": [["Ba", "4e", 0, 0.0548, 0.25], ["Ba", "8f", 0.2166, 0.0622, 0.7744], ["Bi", "8f", 0.0812, 0.4418, 0.6843], ["P", "8f", 0.1112, 0.2127, 0.9876], ["P", "8f", 0.1447, 0.3061, 0.4508], ["O", "8f", 0.0651, 0.319, 0.4031], ["O", "8f", 0.0737, 0.0889, 0.0467], ["O", "8f", 0.0795, 0.3736, -0.0034], ["O", "8f", 0.0949, 0.1934, 0.7987], ["O", "8f", 0.1695, 0.4263, 0.3517], ["O", "8f", 0.1733, 0.358, 0.6347], ["O", "8f", 0.1708, 0.1485, 0.4386], ["O", "8f", 0.1896, 0.2079, 0.0731]], "relaxed_in": "r²SCAN", "starting_structure": "a measured one from the Crystallography Open Database"}, "ground_state": {"method": "r²SCAN", "program": "dft", "energy_above_hull_meV_per_atom": 0, "magnetic_order": "none"}, "notes_on_the_results": {"notes": ["The Born charges, as means over directions and each element's atoms, are 2.83 for Ba, 4.11 for Bi, 3.35 for P and −1.88 for O. A line's dipole needn't follow from the mean Born charges, since their principal values run from 3.08 to 5.26 for Bi, from 2.15 to 4.01 for P and from −3.49 to −0.94 for O.", "The remaining notes are on the crystal's structure and ground state.", "The ground state's band edges weren't searched for again with spin–orbit coupling, so its gap with that may be too wide.", "Without spin–orbit coupling, a wide gap in r²SCAN of an oxide of Bi is typically within about 10% of the measured edge of absorption."]}, "run_times": {"this_property": ["r²SCAN DFPT Γ-point phonons, permittivity and Born charges with their ground state (50 atoms, 16 k-points, further k-points of its own for the field's response): 2.1 min on 16 vCPUs (AMD EPYC)."]}}